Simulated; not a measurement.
{"step": "CCHC(C)O* → CCC(C)O* + H*", "face": "Mo(110)", "about": "Part of a network of reactions for the thermal atomic layer deposition of Mo on itself. The slab was cut from the crystal at rev-vdW-DF2's lattice (a = 3.149 Å), and is 6.7 Å thick, with its lowest 50% of atoms held. In rev-vdW-DF2's tests of this slab with Cl, CO and an adatom, a finer k-mesh than the energies' moved an energy of adsorption by up to 0.03 eV (1.5%), a wider cell (where the site was the same) by 0.02 eV (0.8%), and more held layers by 0.02 eV (0.9%), where the percentages are of those energies' mean size. ", "method": "Plane-wave PAW DFT in our DFT code. rev-vdW-DF2 made the structures and vibrations, from starts that learned potentials proposed, and r²SCAN+rVV10, optB88-vdW and RPBE are single points on those structures. optB88-vdW is close kin to rev-vdW-DF2, so their agreement shows little, and RPBE has no dispersion, so it binds large fragments too weakly. A star marks what is adsorbed. Each fragment is alone in its cell on a clean face, where a film that grows is crowded and rough. Energies are electronic, with no zero-point energy unless they say so. The slab is Mo64, with its lowest 32 atoms held, in a cell of 1.12 nm² by 22.5 Å, with a dipole correction. Its k-mesh is 2×2 shifted for structures and 3×3 for energies, which are extrapolated from a Gaussian smearing of 0.2 eV. Each energy had a search for lower electronic states. rev-vdW-DF2's also tested for a magnet, and the other methods have spin only where it found one. Wavenumbers are with the slab held still, so by the reduced mass the stretch of a bond to one of its atoms is too low, by up to about half where that atom is much the lighter. Reactants and products are each at their lowest found, and apart, from runs that aren't among those timed here. Atoms count as bonded within 1.22 times the sum of their covalent radii plus 0.1 Å, and hollows of different stacking aren't told apart.", "search": "The learned potential PET-MAD began 18 scans and 40 guesses with the bonds half made, and refined the lowest, which it also tried at 24 other places. Another learned potential climbed from 32 copies of the lowest tops. DFT tried 3 of the lowest paths, and a lower one may exist. Moves between sites and conformers are taken to be faster than the step. One calculator jumped between all these structures, which is the likely cause of any warning on its trajectory's energy.", "known_errors": ["Against 15 barriers of small molecules on Ru, Rh, Ir and NiAl, derived from measurements (three are those of functionals that match molecular beams, one of them RPBE), the mean absolute error was 0.41 eV (46% of the mean size) in rev-vdW-DF2, 0.50 (55%) in r²SCAN+rVV10, 0.35 (39%) in optB88-vdW and 0.16 (18%) in RPBE. On average rev-vdW-DF2 put the 7 from the gas 0.56 eV (77%) too low, the 5 splittings on the surface 0.29 eV (31%) too low and the 3 recombinations 0.28 eV (22%) too high. In rev-vdW-DF2, 29 differences between them of over 0.2 eV (0.87 on average) were 58% off, and 86% had the right sign. So rev-vdW-DF2 missed our pass mark (0.2 eV and 25%, with differences under 50% off and 85% right in sign). RPBE met it. Trends between faces are barely tested. No measured case had a halogen, a precursor or a large ligand, or was on Mo or a silicide.", "A random 162 steps were searched again on PET-MAD alone, about three times as hard and from another seed. In rev-vdW-DF2 its top was over 0.1 eV lower (about 14% of a typical barrier) in 24, and that much higher in 11. Only 10 of the lower ones were converged saddles that lead to the products, and those were at most 0.5 eV lower.", "As a test of the program alone, VASP made r²SCAN+rVV10 single points on the same structures for 1099 steps of smaller fragments without spin. Its barriers differed from our DFT code's by a mean 0.004 eV (0.6% of their mean size), and by at most 0.03."], "outcome": "The top is a saddle that was converged on DFT's forces, with a negative curvature along its mode. DFT relaxations from its two sides gave the structures before and after it. Those could stop at 0.05 eV/Å, so either may be a shelf and no true minimum.", "top_above_the_reactants_eV": {"rev-vdW-DF2": 1.0, "r²SCAN+rVV10": 0.98, "optB88-vdW": 1.07, "RPBE": 1.15, "range": "0.17 eV, 16% of their mean size (0.09 eV without RPBE)"}, "reaction_energy_eV": {"rev-vdW-DF2": 0.06, "r²SCAN+rVV10": -0.04, "optB88-vdW": 0.13, "RPBE": 0.26, "range": "0.30 eV, 245% of their mean size (0.17 eV without RPBE)", "signs": "differ"}, "rates": {"about": "By transition-state theory, at kT/h over the highest in free energy of the top and the two sides, with no tunnelling, diffusion or count of equivalent paths. Where two fragments meet, a constant is per site, and is to be multiplied by both coverages. The adsorbate's atoms vibrate harmonically on a rigid slab, with imaginary modes and those under 50 cm⁻¹ raised to that, which understates the entropy of what is loosely bound.", "°C": [200, 300, 400], "forward": {"rev-vdW-DF2_zero_point_change_to_the_top_eV": -0.16, "rev-vdW-DF2_prefactor_over_the_top_at_300_°C_per_s": "6.8e+12", "log10_rate_constant_per_s": {"rev-vdW-DF2": [3.9, 5.5, 6.6], "r²SCAN+rVV10": [4.1, 5.7, 6.8], "optB88-vdW": [3.1, 4.8, 6.1], "RPBE": [2.2, 4.1, 5.5], "range": [1.9, 1.6, 1.3], "range_without_RPBE": [1.0, 0.9, 0.7]}}, "backward": {"rev-vdW-DF2_zero_point_change_to_the_top_eV": -0.02, "rev-vdW-DF2_prefactor_over_the_top_at_300_°C_per_s": "1.1e+13", "log10_rate_constant_per_s": {"rev-vdW-DF2": [3.2, 4.9, 6.2], "r²SCAN+rVV10": [2.3, 4.2, 5.6], "optB88-vdW": [3.2, 5.0, 6.2], "RPBE": [3.7, 5.4, 6.6], "range": [1.4, 1.2, 1.0], "range_without_RPBE": [0.9, 0.8, 0.6]}}}, "in_rev-vdW-DF2": {"apart": {"CCHC(C)O*": "C to 3 Mo (×2); C to 1 Mo; C to 2 Mo; O to 1 Mo", "CCC(C)O*": "C to 3 Mo (×4); O to 2 Mo", "H*": "H to 3 Mo"}, "along_the_path": {"before": {"eV_against_the_top_on_the_structures_mesh": -0.84, "parting_C2–H3_Å": 1.11, "bonded": "C to 3 Mo (×2); C to 1 Mo; C to 2 Mo; O to 1 Mo"}, "top": {"eV_against_the_top_on_the_structures_mesh": 0.0, "parting_C2–H3_Å": 1.55, "bonded": "C to 3 Mo (×2); C to 2 Mo (×2); H to 1 Mo; O to 2 Mo"}, "after": {"eV_against_the_top_on_the_structures_mesh": -0.49, "parting_C2–H3_Å": 2.39, "bonded": "C to 3 Mo (×2); C to 2 Mo; H to 3 Mo; C to 1 Mo; O to 2 Mo"}}, "at_the_top": {"bonds_to_the_slab_Å": {"C1–Mo(s)": [2.06, 2.22, 2.28], "C2–Mo(s)": [2.21, 2.36], "H3–Mo(s)": [1.9], "C4–Mo(s)": [2.25, 2.69], "C5–Mo(s)": [2.04, 2.14, 2.25], "O6–Mo(s)": [2.08, 2.43]}, "own_bonds_Å": {"C1–C2": 1.38, "C2–C4": 1.48, "C4–C5": 1.43, "C4–O6": 1.38}, "bader_charge_e": -2.55, "bader_charges_e": {"C1": -0.69, "C2": -0.33, "H3": -0.16, "C4": 0.46, "C5": -0.78, "O6": -1.05}, "work_function_eV": {"clean": 4.84, "with_it": 5.01}, "d_band_centre_of_the_bonded_atoms_when_clean_eV": -0.21, "largest_move_of_a_slab_atom_Å": 0.2, "wavenumbers_cm-1": "1051i 201 240 293 381 393 465 492 518 566 608 614 761 864 1058 1204 1314 1415", "structure_Å": "C1 0.00 0.00 1.42; C2 0.20 1.31 1.80; H3 -0.91 2.37 1.53; C4 1.40 2.16 1.85; C5 2.69 1.73 1.40; O6 1.27 3.53 1.85; Mo(s) -1.50 1.18 0.17; Mo(s) -0.56 -1.46 0.08; Mo(s) 1.32 0.99 -0.07; Mo(s) 0.23 3.81 0.07; Mo(s) 4.08 0.99 0.10; Mo(s) 3.02 3.58 0.17"}}, "run_times": ["a search for a fragment's poses with the learned potential PET-MAD (70 atoms): 447 s on 16 vCPUs (AMD EPYC).", "a search for a step's saddles with the learned potential PET-MAD (70 atoms): 309 s on 16 vCPUs (AMD EPYC).", "rev-vdW-DF2 search for a saddle and its ends in our DFT code, with the learned potential PET-MAD choosing the steps, 2 runs (70 atoms): 392 to 769 s each on 16 vCPUs (AMD EPYC).", "rev-vdW-DF2 relaxation of a slab in our DFT code (64 atoms): 29 s on 16 vCPUs (AMD EPYC).", "rev-vdW-DF2 single point on a slab in our DFT code, with a search for lower electronic states, 3 runs (64 to 70 atoms): 19 to 312 s each on 16 vCPUs (AMD EPYC).", "r²SCAN+rVV10 single point on a slab in our DFT code, with a search for lower electronic states, 2 runs (64 to 70 atoms): 123 to 310 s each on 16 vCPUs (AMD EPYC).", "optB88-vdW single point on a slab in our DFT code, with a search for lower electronic states, 2 runs (64 to 70 atoms): 37 to 71 s each on 16 vCPUs (AMD EPYC, Intel Xeon).", "RPBE single point on a slab in our DFT code, with a search for lower electronic states, 2 runs (64 to 70 atoms): 32 to 66 s each on 16 vCPUs (AMD EPYC).", "searches for saddles and their ends with a learned potential, and not DFT (70 atoms): 14 s on one shared H100.", "rev-vdW-DF2 force constants of an adsorbate by finite differences in our DFT code (70 atoms): 798 s on 16 vCPUs (AMD EPYC)."]}